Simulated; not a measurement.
{"formula": "VFeCoGe", "space_group": "F-43m", "property": "relaxed structure and formation energy", "method": {"name": "r²SCAN", "program": "dft", "known_error": "On magnetic metals in our tests, it missed measured formation enthalpies by 0.08 eV per atom and volumes by 2% on average. Its competing phases and elements may have used any of our builds. Put on one zero, their energies agreed within 0.13 meV per atom in nine of ten, but about one magnetic run in fifty ended in another state."}, "notes": ["A learned potential took the relaxation's first steps, and DFT finished it. No distortion of lower symmetry was looked for, except any that an order of spins or orbitals brings, so the crystal may be unstable against one.", "The hull is built from a list of measured and predicted phases of these elements, in the same method. Most of those were relaxed by a learned potential and then loosely by DFT, which in a few left the potential's cell as it was.", "In our tests the cohesive energies of 22 transition metals missed by 0.4 eV per atom on average, and a compound carries its elements' errors in proportion.", "The states at the Fermi level are averaged over about 0.1 eV.", "Our list of phases has no other structure of this formula, so none was compared.", "The relaxed crystal is itself among the listed phases, one from the Materials Project.", "r²SCAN puts the magnetic metals Cr, Fe and Co too low in energy beside many of their compounds, so one that has been made can seem unstable, most of all where that element is among its competing phases. In our tests, the formation energies of CoSb, Co₂P, Zr₂Co, HfCo₂, FeGe, FeSi and Cr₃Si lay about 0.1 to 0.2 eV per atom above measured ones, but those of Pt's alloys with Cr or Fe (CrPt₃, FePt, FePt₃ and Fe₃Pt) lay about as far below.", "r²SCAN can give a metal moments that are too large, or that the real one lacks, and can choose the wrong order."], "values": {"formation_energy_eV_per_atom": -0.183, "energy_above_hull_meV_per_atom": 112, "cohesive_energy_eV_per_atom": 4.67, "band_gap_eV": 0.0, "states_at_fermi_level_per_eV_per_atom": 0.3, "unenhanced_sommerfeld_coefficient_mJ_per_K2_per_mol_of_atoms": 0.7, "density_g_per_cm3": 8.49, "volume_Å3_per_atom": 11.66, "magnetic_order": "ferromagnetic", "kind_of_order_is_decided_in_this_method": true, "net_moment_μB_per_formula_unit": 2.0, "dimensions_of_bonding": 3, "is_polar": false, "nearest_neighbours_Å": {"Fe–Ge": 2.47, "V–Co": 2.47, "V–Fe": 2.47}, "neighbours": {"V": "4 Fe at 2.47 Å, 4 Co at 2.47 Å and 6 Ge at 2.86 Å", "Fe": "4 V at 2.47 Å, 4 Ge at 2.47 Å and 6 Co at 2.86 Å", "Co": "4 V at 2.47 Å, 4 Ge at 2.47 Å and 6 Fe at 2.86 Å", "Ge": "4 Fe at 2.47 Å, 4 Co at 2.47 Å and 6 V at 2.86 Å"}, "lowest_mixture_of_other_formulas": [{"formula": "VCoGe", "space_group": "F-43m", "share_of_atoms": 0.448, "formation_energy_eV_per_atom": -0.375, "structure_is_from": "Alexandria"}, {"formula": "Fe9Co7", "space_group": "Pm-3m", "share_of_atoms": 0.23, "formation_energy_eV_per_atom": -0.205, "structure_is_from": "the Materials Project"}, {"formula": "Fe3Ge", "space_group": "Pm-3m", "share_of_atoms": 0.161, "formation_energy_eV_per_atom": -0.075, "structure_is_from": "the Materials Project"}, {"formula": "V5Ge3", "space_group": "I4/mcm", "share_of_atoms": 0.161, "formation_energy_eV_per_atom": -0.422, "structure_is_from": "the Materials Project"}], "energy_above_that_mixture_meV_per_atom": 112}, "measured": ["Measured on CoFeVGe (alloy, Im-3m): saturation moment per atom 0.4481 μB (100 K, magnetization isotherm to 3 T)."], "structure": {"cell": {"a": 5.714}, "sites": [["V", "4a", 0, 0, 0], ["Fe", "4c", 0.25, 0.25, 0.25], ["Co", "4d", 0.75, 0.75, 0.75], ["Ge", "4b", 0.5, 0.5, 0.5]], "relaxed_in": "r²SCAN", "before_relaxation": {"source": "a calculated one from the Materials Project", "space_group": "F-43m", "cell": {"a": 5.758}, "sites": [["V", "4a", 0, 0, 0], ["Fe", "4c", 0.25, 0.25, 0.25], ["Co", "4d", 0.75, 0.75, 0.75], ["Ge", "4b", 0.5, 0.5, 0.5]]}}, "notes_on_the_results": {"notes": ["The formation energy is relative to bcc V, ferromagnetic bcc Fe, ferromagnetic fcc Co (lower in r²SCAN than its usual form) and diamond Ge.", "It has no gap, as the valence and conduction bands overlap, by at least 0.40 eV."]}, "run_times": {"relaxation_and_ground_state": ["The learned potential PET-OMat, first guess at the structure, which DFT may not use (4 atoms): 8 s on 4 vCPUs (Intel Xeon).", "r²SCAN single point, 15 runs: from 3 s (4 atoms, 1,024 k-points, light settings) to 69 s (16 atoms, 256 k-points, spin-polarised, light settings) on 4 vCPUs, summing to 6.4 min.", "r²SCAN single point (16 atoms, 1,728 k-points, spin-polarised): 96 s on 16 vCPUs (AMD EPYC).", "r²SCAN relaxation, 6 runs (spin-polarised): from 7 s (4 atoms, 9×9×9 k-mesh, 7 steps) to 2.8 min (16 atoms, 196 k-points, 6 steps) on 4 vCPUs, summing to 5.3 min.", "r²SCAN relaxation, 2 runs (spin-polarised): 13 s (4 atoms, 17×17×17 k-mesh, 2 steps) and 30 s (8 atoms, 500 k-points, 6 steps) on 16 vCPUs.", "r²SCAN single point, 3 runs (spin-polarised, light settings): from 11 s (4 atoms, 1,024 k-points) to 2.1 min (8 atoms, 512 k-points) on 4 vCPUs (Intel Xeon 6975P-C), summing to 2.5 min.", "r²SCAN single point (16 atoms, 1,728 k-points, spin-polarised): 31 s on one H100 GPU.", "r²SCAN relaxation, with its SCF unconverged (16 atoms, 200 k-points, spin-polarised): 19 min on 4 vCPUs (Intel Xeon Platinum 8175M).", "r²SCAN relaxation (16 atoms, 200 k-points, spin-polarised, 2 steps): 2.5 min on 16 vCPUs (AMD EPYC).", "r²SCAN single point (16 atoms, 50 k-points, spin-polarised): 23 s on 4 vCPUs (AMD EPYC).", "r²SCAN relaxation (16 atoms, 196 k-points, spin-polarised, 7 steps): 35 s on 16 vCPUs (AMD EPYC).", "r²SCAN single point with band energies, 3 runs (4 atoms, 6,912 k-points, spin-polarised): from 44 s (bands at 16 k-points) to 2.3 min (bands at 468 k-points) on 4 vCPUs, summing to 3.8 min.", "Together these used 3.9 vCPU-hours and 31 s of an H100."]}}